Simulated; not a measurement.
{"formula": "Ag2TiF7", "space_group": "C2/c", "property": "orbital make-up of the electronic states", "method": {"name": "r²SCAN, with Löwdin's projections of the states", "program": "our DFT code", "known_error": "In our tests on 61 crystals, our DFT code and VASP agreed within 0.05 eV on a centre and 1 point on a share nine times in ten, but another choice of orbitals often changes a share by 10 to 60% of itself, and typically moves a centre by 0.1 eV, or by 0.3 for an early metal's d and 0.7 for a metal's p."}, "notes": ["Our DFT code projects the states on free atoms' orbitals, made orthogonal by Löwdin's method, and our own script averages over energy, so counts and shares are approximate.", "A shell's centre is the mean energy of the middle 80% of its filled states, over all its element's atoms, and its marks are the means around their 10% and 90% points. Its count includes its share of the bonds, so a formally empty shell has one too.", "What a shell has below the lowest energy that is counted, as in the 2s bands of N, O and F, is left out, so its count can be short.", "Energies are from the valence-band top, and states are counted down to −12 eV. A shell may have gaps between its marks, so its centre is a mean and needn't be a level. Weight in a distant band can pull a mark far out, and the centre too.", "The shares of the highest filled and the lowest empty state are means over any states that are degenerate with them. Those within 0.3 eV can differ, since a flatter band nearby can outweigh that state.", "The rest of the states lies in shells that aren't named, such as most elements' outer s, or in no orbital, as between the atoms. Most metals' empty p shells aren't projected on, so their neighbours' counts and shares take in part of that weight.", "The remaining notes are on the crystal's structure and ground state.", "r²SCAN can choose the wrong magnetic order, or give one to a crystal that really has none."], "caution": "The crystal's structure or ground state is in some doubt; see the notes after the results.", "values": {"filled_shells": {"Ag 4d": {"electrons_per_atom": 9.6, "centre_eV": -1.5, "lower_mark_eV": -4.0, "upper_mark_eV": -0.6}, "Ti 3d": {"electrons_per_atom": 1.7, "centre_eV": -4.7, "lower_mark_eV": -5.5, "upper_mark_eV": -2.0}, "F 2p": {"electrons_per_atom": 5.6, "centre_eV": -3.68, "lower_mark_eV": -5.3, "upper_mark_eV": -1.7}}, "shares_within_0.3_eV_of_the_valence_band_top_percent": {"Ag 4d": 70, "F 2p": 26, "Ti 3d": 1, "the rest": 2}, "shares_within_0.3_eV_of_the_conduction_band_bottom_percent": {"Ag 4d": 65, "F 2p": 29, "Ti 3d": 2, "the rest": 4}, "shares_of_the_highest_filled_state_percent": {"Ag 4d": 72, "F 2p": 25, "Ti 3d": 1, "the rest": 2}, "shares_of_the_lowest_empty_state_percent": {"Ag 4d": 68, "F 2p": 28, "Ti 3d": 2, "the rest": 3}}, "structure": {"cell": {"a": 11.533, "b": 6.445, "c": 9.754, "beta": 134.93}, "sites": [["Ag", "8f", 0.1551, 0.1816, 0.2146], ["Ti", "4e", 0, 0.6255, 0.25], ["F", "4e", 0, 0.2785, 0.25], ["F", "8f", 0.1224, 0.4496, 1.0074], ["F", "8f", 0.0481, 0.1473, 0.672], ["F", "8f", 0.2034, 0.467, 0.8342]], "relaxed_in": "r²SCAN", "starting_structure": "a calculated one from the Alexandria database"}, "ground_state": {"method": "r²SCAN", "program": "our DFT code", "energy_above_hull_meV_per_atom": 33, "magnetic_order": "antiferromagnetic", "kind_of_order_is_decided_in_this_method": false}, "notes_on_the_results": {"notes": ["The remaining notes are on the crystal's structure and ground state.", "The crystal's relaxation moved far from the starting structure.", "The magnetic order is undecided, since the lowest states are too close to rank with confidence.", "The gap depends on the order: in r²SCAN and on the same k-points, another state, with a net moment of 1.0 μB per formula unit, has a gap that is 0.11 eV narrower.", "Without a U, the gap in r²SCAN of a compound with moments on an open d shell can be several times too narrow."]}, "run_times": {"this_property": ["Our DFT code, r²SCAN single point with density of states (20 atoms, 6×6×6 k-mesh, 11×11×11 k-mesh for the density of states, spin-polarised): 4.9 min on 16 vCPUs (AMD EPYC)."]}}